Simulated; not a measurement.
{"formula": "Tl2YUSe4", "space_group": "P2/m", "property": "magnetic ground state among collinear orders", "method": {"name": "r²SCAN+rVV10", "program": "dft", "known_error": "On compounds of Ce, Yb and the actinides in our tests, it told rightly whether a magnet has a net moment or is an antiferromagnet in 29 of 41, and gave moments to 30 of 43 that have no magnetic order. Its competing phases and elements may have used any of our builds. Put on one zero, their energies agreed within 0.13 meV per atom in nine of ten, but about one magnetic run in fifty ended in another state."}, "notes": ["The moments are spins alone, and a site's is that within a sphere whose radius is about 0.4 of its atom's shortest bond.", "The values with spin–orbit coupling rest on a further run, with no atom moved and the spins started along c. All the others leave it out. A small change in an actinide's spin doesn't show that the coupling matters little.", "A partly filled 5f shell has several states in r²SCAN, and a calculation can end in one that is up to 0.1 eV per atom above the lowest, with another gap and another ranking of the magnetic orders.", "The moments on uranium are the spins alone, without the orbital moment, which opposes the spin and is usually as large or larger. The real moments on uranium, and their order, may be quite different, or they may vanish.", "r²SCAN puts the filled 5f levels of uranium too high and the empty ones too low, so the real gap may be much wider than r²SCAN's.", "With spin–orbit coupling a gap in r²SCAN+rVV10 is usually too narrow, so it needn't be nearer the real one than the gap without."], "caution": "Some of these results are doubtful; see the notes after them.", "values": {"magnetic_order": "antiferromagnetic", "kind_of_order_is_decided_in_this_method": true, "net_moment_μB_per_formula_unit": 0.0, "site_moments_μB": {"U": [2.62, -2.62]}, "with_spin_orbit": {"sizes_of_spin_moments_μB": {"U": 2.46}}, "without_it_on_the_same_k_points": {"sizes_of_spin_moments_μB": {"U": 2.62}}, "list_of_orders": [{"order": "the ground state's order (spins opposed in none of the U–U pairs at 4.18 Å, none at 7.26 Å and all at 8.09 Å)", "energy_meV_per_magnetic_atom": -1.8}, {"order": "spins opposed in none of the U–U pairs at 4.18 Å, all at 7.26 Å and all at 8.09 Å", "energy_meV_per_magnetic_atom": -0.6}, {"order": "parallel spins", "energy_meV_per_magnetic_atom": 0}, {"order": "spins opposed in none of the U–U pairs at 4.18 Å, all at 7.26 Å and none at 8.09 Å", "energy_meV_per_magnetic_atom": 0.1}, {"order": "spins opposed in all of the U–U pairs at 4.18 Å, all at 7.26 Å and all at 8.09 Å", "energy_meV_per_magnetic_atom": 10.2}]}, "structure": {"cell": {"a": 7.259, "b": 4.182, "c": 8.09, "beta": 107.32}, "sites": [["Tl", "1a", 0, 0, 0], ["Tl", "1e", 0.5, 0.5, 0], ["Y", "1f", 0, 0.5, 0.5], ["U", "1g", 0.5, 0, 0.5], ["Se", "2m", 0.2306, 0, 0.7074], ["Se", "2n", 0.2573, 0.5, 0.2893]], "relaxed_in": "r²SCAN+rVV10", "starting_structure": "a calculated one from the Alexandria database"}, "ground_state": {"method": "r²SCAN+rVV10", "program": "dft", "energy_above_hull_meV_per_atom": 12}, "notes_on_the_results": {"notes": ["By their coarse meshes of k-points, the list's energies can be several meV off.", "Spins are parallel out to 7.26 Å, and opposed in all of the U–U pairs at 8.09 Å and in none at 8.37 Å. The spins form alternating (001) layers, 7.7 Å apart.", "This is the lowest state found from ten collinear starts. The list's distances and energies, per U, are from rougher runs with fewer k-points, on the structure relaxed from parallel spins. With the two compared states relaxed and with the full k-points, this state lies 1.8 meV per U below parallel spins. The list leaves out further states, from +11.4 up."]}}